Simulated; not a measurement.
{"formula": "Pd2Pt5Ga", "space_group": "Pbam", "property": "orbital make-up of the electronic states", "method": {"name": "r²SCAN, with Löwdin's projections of the states", "program": "our DFT code", "known_error": "In our tests on 61 crystals, our DFT code and VASP agreed within 0.05 eV on a centre and 1 point on a share nine times in ten, but another choice of orbitals often changes a share by 10 to 60% of itself, and typically moves a centre by 0.1 eV, or by 0.3 for an early metal's d and 0.7 for a metal's p."}, "notes": ["Our DFT code projects the states on free atoms' orbitals, made orthogonal by Löwdin's method, and our own script averages over energy, so counts and shares are approximate.", "A shell's centre is the mean energy of the middle 80% of its filled states, over all its element's atoms, and its marks are the means around their 10% and 90% points. Its count includes its share of the bonds, so a formally empty shell has one too.", "Energies are from the Fermi level, and states are counted down to −12 eV, or −17 for Ga 4s and Ga 4p. A shell may have gaps between its marks, so its centre is a mean and needn't be a level. Weight in a distant band can pull a mark far out, and the centre too.", "Densities of states are of both spins, and are converged to about 5%, except beside narrow peaks and in dips. Those at the Fermi level are averaged over about 0.1 eV, so beside a steep edge they take in its tail.", "The rest of the states lies in shells that aren't named, such as most elements' outer s, or in no orbital, as between the atoms. Most metals' empty p shells aren't projected on, so their neighbours' counts and shares take in part of that weight.", "These states are calculated without spin–orbit coupling, which would split Pt 5d."], "structure": {"cell": {"a": 5.5, "b": 10.987, "c": 3.978}, "sites": [["Pd", "4g", 0.22, 0.385, 0], ["Pt", "2b", 0, 0, 0.5], ["Pt", "4g", 0.2224, 0.1312, 0], ["Pt", "4h", 0.0263, 0.7444, 0.5], ["Ga", "2d", 0, 0.5, 0.5]], "relaxed_in": "r²SCAN", "starting_structure": "a calculated one from the Alexandria database"}, "values": {"filled_shells": {"Pd 4d": {"electrons_per_atom": 9.2, "centre_eV": -2.96, "lower_mark_eV": -5.5, "upper_mark_eV": -0.8}, "Pt 5d": {"electrons_per_atom": 9.0, "centre_eV": -3.2, "lower_mark_eV": -5.7, "upper_mark_eV": -0.7}, "Ga 4s": {"electrons_per_atom": 1.2, "centre_eV": -7.42, "lower_mark_eV": -9.3, "upper_mark_eV": -2.0}, "Ga 4p": {"electrons_per_atom": 2.1, "centre_eV": -4.54, "lower_mark_eV": -7.1, "upper_mark_eV": -1.6}}, "states_at_the_fermi_level_per_eV_per_atom": 1.01, "mean_states_per_eV_per_atom_in_ranges_from_the_fermi_level": {"−1.5 to 0 eV": 1.27, "−0.3 to 0 eV": 1.28, "0 to 0.3 eV": 0.67, "0 to 1.5 eV": 0.44}, "shares_at_the_fermi_level_percent": {"Pt 5d": 67, "Pd 4d": 25, "Ga 4p": 1, "Ga 4s": 1, "the rest": 6}, "states_at_the_fermi_level_per_eV_per_atom_of_its_element": {"Pd 4d": 1.01, "Pt 5d": 1.09, "Ga 4s": 0.067, "Ga 4p": 0.12}}, "ground_state": {"method": "r²SCAN", "program": "our DFT code", "energy_above_hull_meV_per_atom": 12, "magnetic_order": "none"}, "notes_on_the_results": {"notes": ["Within 1.5 eV of the Fermi level the density of states, per eV and atom and averaged over about 0.1 eV, is highest (1.48) at the lower end of that range. Within 1.5 eV of the Fermi level it is lowest (0.29) at the upper end of that range."]}, "run_times": {"this_property": ["Our DFT code, r²SCAN single point with density of states (16 atoms, 252 k-points, 1,224-point k-mesh for the density of states): 1.8 min on 16 vCPUs (Intel Xeon)."]}}